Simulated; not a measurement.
{"formula": "CsAgPbF6", "space_group": "P312", "property": "band gap", "method": {"name": "HSE06, without phonons or spin–orbit coupling, but for the values that name the coupling", "program": "dft", "known_error": "In our tests on 80 compounds of Cu or Ag, HSE06 missed the measured gap by 0.35 eV on average, and was usually too narrow."}, "notes": ["The change that spin–orbit coupling makes to the gap is from HSE06 made self-consistent with it.", "In our tests on five halides of Tl or Pb, HSE06's gap with the coupling was 0.4 to 1.0 eV narrower than the measured one.", "Coordinates of k are in the reciprocal axes of the conventional cell."], "values": {"band_gap_eV": 3.09, "gap_type": "direct", "valence_top_at": "Γ", "conduction_bottom_at": "Γ", "least_direct_gap_eV": 3.09, "band_gap_with_spin_orbit_eV": 3.01, "least_direct_gap_with_spin_orbit_eV": 3.01}, "structure": {"cell": {"a": 6.154, "c": 6.184}, "sites": [["Cs", "1a", 0, 0, 0], ["Ag", "1d", "1/3", "2/3", 0.5], ["Pb", "1f", "2/3", "1/3", 0.5], ["F", "6l", 0.3984, 0.0453, 0.6909]], "relaxed_in": "r²SCAN", "starting_structure": "a calculated one from the Alexandria database"}, "ground_state": {"method": "r²SCAN", "program": "dft", "energy_above_hull_meV_per_atom": 42, "band_gap_eV": 1.66, "band_gap_with_spin_orbit_eV": 1.58, "magnetic_order": "none"}, "notes_on_the_results": {"notes": ["The valence bands are as high at a point near k = (0.34, 0.32, 0.14), to within 0.01 eV.", "The remaining notes are on the crystal's structure and ground state.", "The crystal's relaxation began in space group C2 with 9 atoms in the primitive cell, and ended within 0.03 Å of the higher symmetry of space group P312."]}, "run_times": {"this_property": ["HSE06 single point with band energies, 2 runs (9 atoms): 11 s (3×3×3 k-mesh, bands at 2 k-points) and 17 s (45 k-points, bands at 7 k-points) on 16 vCPUs (AMD EPYC).", "HSE06+SOC single point with band energies (9 atoms, 3×3×3 k-mesh, bands at 2 k-points): 2.3 min on 16 vCPUs (Intel Xeon).", "Together these used 44 vCPU-minutes."]}}